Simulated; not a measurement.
{"formula": "K2CeYO4", "space_group": "P2/m", "property": "altermagnetism and spin splitting", "method": {"name": "r²SCAN+U (U = 1 eV on Ce)", "program": "dft", "known_error": "Its classing of a given order agreed with a second analysis for all 137 antiferromagnets in our tests, so it is as sure as the calculated order and structure."}, "notes": ["The remaining notes are on the crystal's structure and ground state.", "In our tests on UO₂, CeO₂ and CeF₃, the gap in r²SCAN+U was about 1 to 3 eV too narrow (against the measured gaps in Chen and Kaltsoyannis, J. Phys. Chem. C 126, 11426, 2022; Lukens et al., Chemical Science, 2023; and Itoh et al., Journal of Luminescence, 2009).", "r²SCAN+U can choose the wrong magnetic order, or give one to a crystal that really has none."], "values": {"is_altermagnet": false, "largest_spin_moment_within_a_sphere_μB": 0.92}, "structure": {"cell": {"a": 6.171, "b": 3.555, "c": 6.535, "beta": 108.28}, "sites": [["K", "1a", 0, 0, 0], ["K", "1e", 0.5, 0.5, 0], ["Ce", "1f", 0, 0.5, 0.5], ["Y", "1g", 0.5, 0, 0.5], ["O", "2m", 0.2416, 0, 0.6903], ["O", "2n", 0.2803, 0.5, 0.3122]], "relaxed_in": "r²SCAN+U (U = 1 eV on Ce)", "starting_structure": "a calculated one from the Alexandria database"}, "ground_state": {"method": "r²SCAN+U", "program": "dft", "energy_above_hull_meV_per_atom": 12, "magnetic_order": "antiferromagnetic"}, "notes_on_the_results": {"notes": ["In the calculated order, spins are opposed in all of the Ce–Ce pairs at 3.55 Å. The real crystal's pattern can be another.", "It isn't an altermagnet, since a translation takes one spin's atoms to the other's, which makes the two spins' bands the same at every k-point. None of the orders that were searched is one."]}}